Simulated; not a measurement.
{"formula": "K3Ca2UO6", "space_group": "C2/m", "property": "refractive index and optical absorption", "method": {"name": "r²SCAN+U by independent particles, moved to HSE06's gap, without excitons, local fields, phonons or spin–orbit coupling", "program": "dft", "known_error": "We have no test on magnets, and in our tests on 54 other crystals with direct gaps over 1.2 eV, it missed the refractive index measured below the gap by 3% on average."}, "notes": ["In a magnet one shift for all transitions is crude, and those within an ion's own shell, which colour many such crystals, are missing. With uranium, spin–orbit coupling could lower the edge by anything from almost nothing to about 1.2 eV, and no value from this spectrum is corrected for that. If p, d or f levels of uranium form a band edge, spin–orbit coupling mixes them, which can brighten a weak or forbidden transition, though not one that parity forbids, and can shrink the spread between polarisations. r²SCAN+U misplaces the f levels of uranium, so the transitions from or to them are unreliable.", "Spin–orbit coupling, which is left out, splits a partly filled f shell, and may change the gap and this spectrum markedly.", "The onsets share the error of HSE06's gap. We have no test on such magnets, and in our tests on four magnetic dioxides of actinides HSE06 missed the measured gap by 0.3 eV on average.", "Coordinates of k are in the reciprocal axes of the conventional cell.", "The remaining notes are on the crystal's structure and ground state.", "The ground state's moments on uranium are the spins alone, without the orbital moments that spin–orbit coupling brings. The real moments on uranium, and their order, may be quite different, or they may vanish.", "In our tests on UO₂, CeO₂ and CeF₃, the gap in r²SCAN+U was about 1 to 3 eV too narrow (against the measured gaps in Chen and Kaltsoyannis, J. Phys. Chem. C 126, 11426, 2022; Lukens et al., Chemical Science, 2023; and Itoh et al., Journal of Luminescence, 2009).", "With spin–orbit coupling a gap in r²SCAN+U is usually too narrow, so it needn't be nearer the real one than the gap without.", "r²SCAN+U can choose the wrong magnetic order, or give one to a crystal that really has none."], "caution": "Some of these results are doubtful; see the notes after them.", "structure": {"cell": {"a": 6.022, "b": 10.425, "c": 6.484, "beta": 108.01}, "sites": [["K", "2a", 0, 0, 0], ["K", "4g", 0, 0.3275, 0], ["Ca", "4h", 0, 0.1664, 0.5], ["U", "2d", 0, 0.5, 0.5], ["O", "4i", 0.2578, 0, 0.6895], ["O", "8j", 0.2163, 0.3468, 0.689]], "relaxed_in": "r²SCAN+U (U = 1 eV on uranium)", "starting_structure": "a calculated one from the Alexandria database"}, "values": {"refractive_index_at_long_wavelengths": 1.8, "electronic_permittivity": 3.24, "refractive_index_at_589_nm": 1.83, "refractive_index_at_589_nm_by_polarisation": {"perpendicular to the ab plane": 1.79, "along b": 1.85, "along a": 1.85}, "birefringence_at_long_wavelengths": 0.052, "birefringence_at_589_nm": 0.056, "abbe_number": 39, "onset_of_direct_absorption_at_1_per_μm_eV": 4.15, "onset_above_band_gap_eV": 0.12, "onset_of_direct_absorption_at_10_per_μm_eV": 5.82, "direct_absorption_at_589_nm_per_μm": 0, "efficiency_of_an_ideal_solar_cell_0.5_μm_thick_by_direct_absorption_percent": 0.0}, "ground_state": {"method": "r²SCAN+U", "program": "dft", "energy_above_hull_meV_per_atom": 0, "magnetic_order": "ferromagnetic", "kind_of_order_is_decided_in_this_method": false}, "notes_on_the_results": {"notes": ["Every transition is moved up by 1.20 eV, which makes the least direct gap 4.04 eV, as in HSE06. That is also its band gap, to within 0.02 eV.", "The transition across r²SCAN+U's least direct gap, at a point near k = (0.17, 0.56, −0.16), is forbidden or nearly so: its Kane energy 2|p|²/m is under 0.01 eV. No transition at that point up to 3.0 eV higher has a mean Kane energy of 1 eV.", "Some polarisation reaches 1 per μm at 4.14 eV, but from 4.26 to 5.63 eV none does, and only at 5.67 eV do they all. The first polarisation lies along a and the last at 51° from a, 53° apart. In between, the strongest absorption falls back to 0.00 per μm, at 4.60 eV.", "Up to 11 eV, the mean ε₂, smoothed by 0.1 eV, has peaks of 3.0 at 6.3 eV and 4.4 at 7.8 eV.", "A weaker band lies below the main absorption, and the onset at 1 per μm may be either's.", "The remaining notes are on the crystal's structure and ground state.", "The magnetic order is undecided, since the lowest states are too close to rank with confidence."]}, "run_times": {"this_property": ["HSE06 single point with band energies, 2 runs (12 atoms, 36 k-points, bands at 7 k-points, spin-polarised): 1.9 to 3.4 min each on 16 vCPUs.", "PBEsol+U single point, 2 runs (12 atoms, 18 k-points, spin-polarised): 13 s each on 4 vCPUs (Intel Xeon).", "PBEsol+U search for the lowest filling of the orbitals (12 atoms, 18 k-points, spin-polarised, light settings): 73 s on 4 vCPUs (Intel Xeon).", "r²SCAN+U single point with independent-particle optics, 2 runs (12 atoms, 192 k-points, spin-polarised): 47 s (1 k-point for the optics, 43 empty bands) and 5.5 min (63 empty bands, k·p interpolation between the k-points) on 16 vCPUs.", "Together these used 3.2 vCPU-hours."]}}